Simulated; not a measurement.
{"formula": "Be2FeF6", "space_group": "C2/c", "property": "effective masses", "method": {"name": "r²SCAN+U without spin–orbit coupling or phonons, as the bare bands' conductivity masses, averaged over each edge's carriers at 300 K", "program": "The DFT code and BoltzTraP2 26.3.1"}, "notes": ["A carrier's mass is the harmonic mean over directions.", "The distance to the next band is the least at one k-point, among the states within 0.1 eV of the edge.", "A density-of-states mass is that of one band with both spins which would hold as many carriers.", "The moments are held in their order, which a real crystal may have lost at 300 K. Another order, even of nearly the same energy, can halve or double a heavy mass.", "Values are capped at 50 mₑ. A heavier mass is only rough, and the interpolation's noise can make it far too light.", "These masses can depend strongly on the U, and with the same U two codes differed by a quarter in one of our tests. Real carriers in such a crystal may hop as small polarons, which are left out.", "Coordinates of k are in the reciprocal axes of the conventional cell.", "The remaining notes are on the crystal's structure and ground state.", "In our tests on five chlorides and bromides, the gap in r²SCAN with a U was up to 1.5 eV too narrow. We have tested no fluoride, whose gap may be several eV too narrow.", "r²SCAN+U can choose the wrong magnetic order, or give one to a crystal that really has none."], "caution": "Some of these results are doubtful; see the notes after them.", "values": {"electron_mass_mₑ": "over 50", "electron_masses_by_direction_mₑ": {"along c": 29, "along b": "over 50", "normal to the bc plane": "over 50"}, "electron_density_of_states_mass_mₑ": 21, "effective_density_of_conduction_states_at_300_K_per_cm3": 2.5e+21, "conduction_bottom_at": "Γ", "distance_to_the_next_conduction_band_of_its_spin_eV": 0.0, "distance_to_the_conduction_bottom_of_the_other_spin_eV": 0.73, "hole_mass_mₑ": 40, "hole_masses_by_direction_mₑ": {"along c": 14, "along b": "over 50", "normal to the bc plane": "over 50"}, "hole_density_of_states_mass_mₑ": 17, "effective_density_of_valence_states_at_300_K_per_cm3": 1.7e+21, "valence_top_at": "zone-boundary point k = (0.5, 0.5, 0)", "distance_to_the_next_valence_band_of_its_spin_eV": 0.0, "distance_to_the_valence_top_of_the_other_spin_eV": 1.95}, "structure": {"cell": {"a": 9.456, "b": 8.967, "c": 5.156, "beta": 108.17}, "sites": [["Be", "8f", 0.1977, 0.0799, 0.2314], ["Fe", "4e", 0, 0.3889, 0.25], ["F", "8f", 0.1258, 0.4322, 0.6632], ["F", "8f", 0.1462, 0.2414, 0.1953], ["F", "8f", 0.144, 0.0061, 0.4576]], "relaxed_in": "r²SCAN+U (U = 2.5 eV on Fe)", "starting_structure": "a calculated one from the Alexandria database"}, "ground_state": {"method": "r²SCAN+U", "program": "dft", "energy_above_hull_meV_per_atom": 26, "magnetic_order": "ferromagnetic", "kind_of_order_is_decided_in_this_method": false}, "notes_on_the_results": {"notes": ["The conduction band comes within 0.02 eV of its bottom at the zone-boundary point k = (0.5, 0.5, 0) too.", "Electrons, whose edge lies at Γ: 28.7 mₑ along c, 760 along b and 860 normal to the bc plane, with a harmonic mean of 81. Their band comes within 0.02 eV of that edge at the zone-boundary point k = (0.5, 0.5, 0), where the gap counts as direct. Their density-of-states mass, that of one band with both spins which would hold as many carriers as all their valleys do, is 21.4 mₑ. At the edge's own wavevector, the next band of its spin lies 0.13 eV higher. Among the states within 0.1 eV of the edge, that vertical distance falls to zero. The other spin's edge lies about 0.73 eV higher.", "Holes, whose edge lies at the zone-boundary point k = (0.5, 0.5, 0): 13.9 mₑ along c, 400 along b and 3500 normal to the bc plane, with a harmonic mean of 40.2. Their density-of-states mass, that of one band with both spins which would hold as many carriers as all their valleys do, is 16.8 mₑ. At the edge's own wavevector, the next band of its spin lies 0.14 eV lower. Among the states within 0.1 eV of the edge, that vertical distance falls to zero. The other spin's edge lies about 1.95 eV lower.", "The remaining notes are on the crystal's structure and ground state.", "The magnetic order is undecided, since the lowest states are too close to rank with confidence."], "on_the_method": {"known_error": "We have no test on magnets or on bands as narrow as its electrons' and holes', whose masses depend strongly on the functional and the U, and whose real carriers often hop as small polarons."}}, "run_times": {"this_property": ["r²SCAN+U single point with band energies, 5 runs (18 atoms, 224 k-points, spin-polarised): from 16 s (bands at 1 k-point) to 41 s (bands at 320 k-points) on 16 vCPUs (Intel Xeon), summing to 2.2 min.", "BoltzTraP2, band interpolation and Boltzmann transport (18 atoms, 6 bands, 125 irreducible k-points): 4 s on 4 vCPUs (AMD EPYC).", "Together these used 35 vCPU-minutes."]}}